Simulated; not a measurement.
{"formula": "CsGeI3", "space_group": "R3m", "property": "the gap and the moments in a hybrid functional", "method": {"name": "a hybrid functional, starting from the crystal as relaxed in r²SCAN+rVV10", "program": "dft", "settings": {"hybrid": "r2SCAN0"}, "run_in": "r²SCAN0", "as_run": ["The DFT code calculated the crystal as relaxed in r²SCAN+rVV10, with no atom moved, in r²SCAN0, which has 25% exact exchange at every range, with the rest of exchange and correlation from r²SCAN."], "in_general": "Bands and any moments are made self-consistent in the hybrid from the ground state's magnetic order, with atoms held and without spin–orbit coupling. The less a crystal screens, the more exact exchange it needs. In our tests against 125 nonmagnetic solids' measured gaps, HSE06 was mostly nearer where PBE0 gave under 5 eV, which averaged 0.5 too wide. PBE0 was nearer above. Beyond 6.5 eV both fell short. The DFT code gives the levels and the moments, and our own scripts find the band edges among them.", "caveats": ["Spin–orbit coupling, which is left out, may narrow this gap. In our tests on 207 iodides, pooled over methods from PBE and r²SCAN to hybrids and G₀W₀, it took 0.2 eV off the gap in the median, and up to 0.5."]}, "notes": ["The DFT code calculated the crystal as relaxed in r²SCAN+rVV10, with no atom moved, in r²SCAN0, which has 25% exact exchange at every range, with the rest of exchange and correlation from r²SCAN."], "structure": {"cell": {"a": 8.322, "c": 10.51}, "sites": [["Cs", "3a", 0, 0, 0], ["Ge", "3a", 0, 0, 0.4682], ["I", "9b", 0.1657, 0.8343, 0.3367]], "relaxed_in": "r²SCAN+rVV10", "starting_structure": "a measured one from the Crystallography Open Database"}, "values": {"band_gap_by_r²SCAN0_in_eV": 1.66}, "notes_on_the_results": {"notes": ["Band gap (r²SCAN0): 1.66 eV, direct, at the zone-boundary point k = (0, 0, 1.5). Spin–orbit coupling, which is left out, may narrow this gap. In our tests on 207 iodides, pooled over methods from PBE and r²SCAN to hybrids and G₀W₀, it took 0.2 eV off the gap in the median, and up to 0.5. r²SCAN+rVV10's own gap is 0.83 eV, and direct. Here k is in the reciprocal axes of the conventional cell."]}, "run_times": {"this_calculation": ["r²SCAN0 single point (5 atoms, 80 k-points): 83 s on 16 vCPUs (Intel Xeon).", "r²SCAN0 single point with band energies (5 atoms, 80 k-points, bands at 1 k-point): 34 s on 16 vCPUs (AMD EPYC).", "Together these used 31 vCPU-minutes."]}}